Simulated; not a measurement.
{"formula": "LiYF4", "space_group": "I4_1/a", "property": "the electronic and static permittivities, Born charges and optical vibrations at Γ", "method": {"name": "the dielectric response, starting from the crystal as relaxed in HSE06+D3", "program": "our DFT code", "run_in": "HSE06+D3", "as_run": ["Our DFT code calculated the response to a field and the vibrations at Γ by perturbation theory in HSE06+D3, for the relaxed crystal. The force constants come from a coarser k-mesh than usual, and are corrected by the change that r²SCAN shows between the two."], "by_quantity": ["birefringence: HSE06+D3, of the electrons alone, at long wavelengths; in size", "refractive index: HSE06+D3, of the electrons alone, at long wavelengths"], "in_general": "Perturbation theory gives the electronic permittivity and, except in most magnets, the Born charges. Where it can't take the ground state's functional, another stands in. Harmonic vibrations give the ions' part. Against measurements, r²SCAN's electronic permittivity was typically 5% off (HSE06's 2%), at worst 31% high or 66% low, and the top frequency 3%. Across 120 crystals, r²SCAN's static permittivity was typically 4% off below 20, and 21% above. Our DFT code gives the electrons' response and force constants. A repeat uses VASP. Our own scripts take slopes where runs give only forces or Berry phases, impose symmetry and sum rules, find the modes, and apply Gonze and Lee's formulas."}, "notes": ["Our DFT code calculated the response to a field and the vibrations at Γ by perturbation theory in HSE06+D3, for the relaxed crystal. The force constants come from a coarser k-mesh than usual, and are corrected by the change that r²SCAN shows between the two."], "structure": {"origin_choice": 2, "cell": {"a": 5.124, "c": 10.678}, "sites": [["Li", "4a", 0, 0.25, 0.125], ["Y", "4b", 0, 0.25, 0.625], ["F", "16f", 0.1637, 0.0297, 0.7938]], "relaxed_in": "HSE06+D3", "starting_structure": "a measured one from the Crystallography Open Database"}, "values": {"electronic_permittivity": 2.19, "static_permittivity": 7.6, "refractive_index": 1.478, "birefringence": 0.027, "lowest_optical_vibration_at_Γ_in_cm⁻¹": 144, "highest_vibration_at_Γ_without_the_longitudinal_shift_in_cm⁻¹": 481, "highest_vibration_at_Γ_with_the_longitudinal_shift_in_cm⁻¹": 598}, "notes_on_the_results": {"notes": ["Electronic permittivity ε∞, with the ions held: 2.16 in the plane of a and b and 2.24 along c, with a mean of 2.19. Well below the gap and above the vibrations, the mean gives a refractive index of 1.478, and the birefringence is 0.027, with the higher index for a field along c.", "Born charges in e, as means over directions: Li +1.10, Y +3.55, F −1.16 (principal values −1.56, −1.17 and −0.76).", "Static permittivity, with the ions free and the cell held: 7.62 in the plane of a and b and 7.70 along c, with a mean of 7.64. Of the 5.46 that the ions add to the mean, 1.74 comes from the vibration at 144 cm⁻¹ (kinetic energy 88% F), 0.70 from that at 207 cm⁻¹ (83% F and 10% Li) and 0.70 from that at 331 cm⁻¹ (78% F and 21% Y). The polar vibrations' mean frequency, weighted by what each adds and taken over inverse squares, is 207 cm⁻¹.", "Optical vibrations at Γ, without the longitudinal shift, run from 144 to 481 cm⁻¹, and number 33. The lowest one's kinetic energy is 88% F, and the highest one's 68% Li and 32% F. With the field that a long polar wave brings, the highest frequency in any direction is 598 cm⁻¹, and that vibration's kinetic energy is 55% Li and 36% F."]}, "run_times": {"this_calculation": ["Our DFT code, HSE06+D3 DFPT Γ-point phonons with their ground state (12 atoms, 32 k-points): 8.5 min on 16 vCPUs (Intel Xeon).", "Our DFT code, r²SCAN DFPT Γ-point phonons with their ground state, 2 runs (12 atoms): 31 s (32 k-points) and 69 s (75 k-points) on 16 vCPUs (AMD EPYC).", "Our DFT code, HSE06 single point (12 atoms, 16 k-points): 12 s on 16 vCPUs (AMD EPYC).", "Our DFT code, HSE06 DFPT permittivity and Born charges with their ground state (12 atoms, 16 k-points): 67 s on 16 vCPUs (Intel Xeon).", "Together these used 3.1 vCPU-hours."]}}